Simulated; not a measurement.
{"formula": "Ag2MgF4", "space_group": "Cmmm", "property": "lattice thermal conductivity", "of": {"temperature_K": 300}, "method": {"name": "the phonons' Boltzmann equation with three-phonon, four-phonon and isotope scattering, and wave-like tunnelling between branches, on forces from r²SCAN", "program": "The DFT code, phono3py 4.13 and FourPhonon 1.3, with our own scripts for the force constants", "known_error": "In our tests near 300 K, some in PBEsol, crystals that were too anharmonic for this method or had imaginary modes came out at 0.3 to 4 times the measured value."}, "notes": ["The crystal is taken as perfectly ordered, and any mixing of its elements on one kind of site, as in a solid solution, would usually lower the conductivity, and greatly if their masses differ widely.", "Wavevectors q are in the reciprocal axes of the conventional cell. After ≡ comes the shortest equivalent one.", "The remaining notes are on the crystal's structure and ground state.", "r²SCAN puts Cu's and Ag's filled d levels too high, so such a compound's gap is typically 1 to 2 eV too narrow, and can close."], "caution": "Some of these results are doubtful; see the notes after them.", "structure": {"cell": {"a": 7.576, "b": 9.608, "c": 3.04}, "sites": [["Ag", "4e", 0.25, 0.25, 0], ["Mg", "2c", 0.5, 0, 0.5], ["F", "4g", 0.3277, 0, 0], ["F", "4j", 0, 0.2948, 0.5]], "relaxed_in": "r²SCAN", "starting_structure": "a calculated one, made by putting other elements into a structure from the Materials Project or the Crystallography Open Database and relaxing it with the learned potential PET-OMat"}, "values": {"conductivity_W_per_m_K": null}, "ground_state": {"method": "r²SCAN", "program": "dft", "energy_above_hull_meV_per_atom": 67, "magnetic_order": "none"}, "notes_on_the_results": {"notes": ["The conductivity isn't settled, since at 300 K the calculated widths of its phonons are on average 10.8% of their frequencies, and we trust this perturbation theory only up to 8%. The fitted force constants give no imaginary phonon.", "The solution itself came to 1.30 W/(m K), as a mean over directions. That and the figures below may be far off, and count as no values. In our tests, crystals that were too anharmonic mostly came out at 0.4 to 0.9 times their measured conductivities, but CuI at 4 times. The force constants were fitted to the forces in 148 randomly displaced supercells, with Born charges found by perturbation theory with r²SCAN.", "By direction, the solution came to 1.00 W/(m K) along a, 1.06 along b and 1.84 along c.", "The heat capacity is 2.33 MJ/(m³ K). In displacements as large as classical thermal motion's, the cubic forces are 26% of the harmonic ones. The strongest bonds set that figure, which says little of a loosely held atom. Over all the modes, most of which carry little heat, the phonons' widths are on average 10.8% of their frequencies. Four-phonon collisions make 24% of the scattering of those that carry the heat.", "Half of the heat is carried by phonons below 64 cm⁻¹, and nine tenths below 338, in a spectrum that reaches 515. Half is carried by free paths of over 2.0 nm, in modes that hold 6.1% of the heat capacity. Half is carried by phonons that are faster than 1.9 km/s, and half by those that live longer than 1.1 ps. These medians follow whichever modes still carry the heat, so more scattering can raise them.", "By frequency, in steps of 50 cm⁻¹ from zero, the shares of the heat are 43, 18, 10, 6, 4, 5, 3, 2 and 5%, with 3% above 450. By branch, counted from the lowest at each wavevector, the first 6 carry 18, 19, 9, 5, 5 and 7%, and the other 15 together 36%.", "These are the 8 modes with the largest shares of the heat on this mesh of 1,862 wavevectors, each with its number of equivalent wavevectors, its frequency, speed and lifetime, and their joint share: branch 2 at q = (1/7, 0, 0), ×2, 15 cm⁻¹, 2.3 km/s, 31 ps, 1.4%; branch 2 at q = (1/7, 1/7, 0), ×4, 14 cm⁻¹, 1.7 km/s, 33 ps, 1.2%; branch 2 at q = (1/7, 0, 1/19), ×4, 17 cm⁻¹, 2.0 km/s, 18 ps, 1.0%; branch 1 at q = (1/7, 1/7, 1/19), ×8, 15 cm⁻¹, 1.5 km/s, 16 ps, 0.9%; branch 2 at q = (0, 0, 1/19), ×2, 9 cm⁻¹, 1.6 km/s, 44 ps, 0.9%; branch 1 at q = (0, 1/7, 0), ×2, 8 cm⁻¹, 1.5 km/s, 54 ps, 0.8%; branch 2 at q = (0, 1/7, 0), ×2, 11 cm⁻¹, 1.9 km/s, 33 ps, 0.8%; branch 2 at q = (1/7, 1/7, 1/19), ×8, 22 cm⁻¹, 2.1 km/s, 7.1 ps, 0.7%. The modes nearest Γ also stand for the longer waves that the mesh misses, so their shares, and those of the lowest frequencies, depend on the mesh. The four-phonon rates are sampled at random, so the lifetime and share of a mode that is scattered mostly that way can be far off.", "It would be 28% higher without four-phonon scattering, 1% higher with one isotope of each element, and 2% lower by relaxation times, which treat every collision as resisting the flow. Tunnelling between modes gives 24% of it, or 0.31 W/(m K), which is left out of the shares of the heat above. Our own correction for the longest sound waves, which phono3py's mesh samples poorly, gives 4% of the conductivity. In grains of 100 nm, whose walls scatter every phonon, it is 1.23 W/(m K), or 95% as much. That includes 0.31 W/(m K) of tunnelling, which was calculated again with the walls' scattering added to the modes' widths. Of the heat in those grains, tunnelling aside, half is carried below 74 cm⁻¹ and nine tenths below 382, and the lowest three branches carry 43%. With tunnelling, the conductivity within such a grain is 0.92 W/(m K) along a, 1.00 along b and 1.77 along c. Tunnelling isn't calculated again for the mean values without four-phonon scattering and with one isotope of each element, but is held at 0.31 W/(m K).", "By the fitted force constants, the lowest optical mode at Γ is 45 cm⁻¹, with 79% of its kinetic energy on Ag and 11% on F; and the lowest mode of the waves that double the cell, at the zone-boundary point q = (1, 0, 0) ≡ (0, 1, 0), is 4 cm⁻¹, with 94% of its kinetic energy on Ag. Under 40 cm⁻¹ the fit can be off by tens of cm⁻¹, and can hide a weak instability. A mode can be low because its atoms are heavy, so these shares needn't show which atom is held most loosely.", "At 300 K its phonons are strongly damped. Heat then also shifts their frequencies, which is left out, and can change the value by a third or more.", "Its harmonic spectrum, by frozen waves, leaves it unsettled whether any mode is imaginary. The lowest came out at 8i cm⁻¹ at the zone-boundary point q = (1, 0, 0) ≡ (0, 1, 0).", "The remaining notes are on the crystal's structure and ground state.", "Another structure of this formula, one from Alexandria in space group I4/mmm, lies 30 meV per atom below the crystal."]}, "run_times": {"this_property": ["Drawing of randomly displaced supercells: 1 s on 4 vCPUs (Intel Xeon).", "r²SCAN single point, 134 runs: from 6 s (21 atoms, 18 k-points) to 26 s (35 atoms, 12 k-points) on 4 vCPUs (AMD EPYC), summing to 35 min.", "r²SCAN single point, 18 runs: from 9 s (21 atoms, 48 k-points) to 15 s (35 atoms, 3×3×3 k-mesh) on 16 vCPUs (AMD EPYC), summing to 3.2 min.", "r²SCAN DFPT permittivity and Born charges with their ground state (7 atoms, 144 k-points, further k-points of its own for the field's response): 19 s on 16 vCPUs (AMD EPYC).", "phono3py and FourPhonon, phonon Boltzmann transport with three-phonon scattering and randomly sampled four-phonon processes, after a fit of force constants to given forces (7 atoms, 1,862 three-phonon q-points): 6.3 min on 16 vCPUs (AMD EPYC).", "Together these used 5.0 vCPU-hours."]}}